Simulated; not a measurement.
{"formula": "GdZrF7", "space_group": "P2_1", "property": "core-level binding energy in X-ray photoemission", "of": {"line": "F 1s"}, "method": {"name": "HSE06 without the valence electrons' spin–orbit coupling, with a core electron taken out of one atom in a supercell of 36 atoms, and the valence electrons relaxed (ΔSCF)", "program": "dft", "known_error": "In our tests without moments, this calculation in HSE06 missed 25 measured lines of B to Ti by 0.45 eV on average, mostly on the low side."}, "notes": ["The spins were started in the crystal's antiferromagnetic order.", "Counted from the valence band's top, an energy tells as much of that top as of the atom's charge, and a spectrum that is counted from the Fermi level would lie higher.", "The sites of F are numbered as the structure lists them, and a value without a site is the mean over its atoms.", "The energies are the calculation's own, with no measured line to set their scale. In the supercell, the DFT code's search for a lower state of the electrons was off. Satellites, vibrations and surfaces are left out.", "The remaining notes are on the crystal's structure and ground state.", "The gap of a halide in r²SCAN is typically 25 to 35% too narrow, by our tests.", "r²SCAN can choose the wrong magnetic order, or give one to a crystal that really has none."], "caution": "The crystal's structure or ground state is in some doubt; see the notes after the results.", "values": {"binding_energy_from_the_valence_band_top_eV": 679.35, "binding_energy_from_the_valence_band_top_by_site_eV": {"F1": 679.53, "F2": 678.55, "F3": 679.53, "F4": 679.38, "F5": 679.29, "F6": 679.53, "F7": 679.6}, "counted_from": "the valence band's top"}, "structure": {"cell": {"a": 6.127, "b": 5.801, "c": 8.302, "beta": 102.86}, "sites": [["Gd", "2a", 0.1539, 0, 0.1871], ["Zr", "2a", 0.314, 0.9913, 0.7251], ["F", "2a", 0.068, 0.2259, 0.7101], ["F", "2a", 0.0479, 0.3044, 0.0223], ["F", "2a", 0.1008, 0.722, 0.709], ["F", "2a", 0.2647, 0.9982, 0.4779], ["F", "2a", 0.3594, 0.9871, 0.9725], ["F", "2a", 0.4456, 0.2516, 0.2666], ["F", "2a", 0.4375, 0.7272, 0.2545]], "relaxed_in": "r²SCAN", "starting_structure": "a calculated one from the Materials Project"}, "ground_state": {"method": "r²SCAN", "program": "dft", "energy_above_hull_meV_per_atom": 23, "magnetic_order": "antiferromagnetic", "kind_of_order_is_decided_in_this_method": false}, "notes_on_the_results": {"notes": ["The same calculation in plain r²SCAN gives a mean of 681.36 eV. Part of that difference is the core's own, and alike in all of the element's crystals.", "The hole leaves the supercell charged. The DFT code adds 1.03 eV for its periodic images, with the electrons' permittivity of 2.4 that it gives in PBEsol.", "The remaining notes are on the crystal's structure and ground state.", "Another structure of this formula, one built by analogy in space group P2_1/c, lies 5 meV per atom below the crystal.", "The magnetic order is undecided, since the lowest states are too close to rank with confidence.", "The gap depends on the order: in r²SCAN and on the same k-points, another state, with a net moment of 7.0 μB per formula unit, has a gap that is 0.10 eV narrower."]}, "run_times": {"this_property": ["HSE06 single point (18 atoms, 18 k-points, spin-polarised): 39 s on 16 vCPUs (Intel Xeon).", "PBEsol DFPT permittivity and Born charges with their ground state (18 atoms, 36 k-points, further k-points of its own for the field's response, spin-polarised): 67 s on 16 vCPUs (Intel Xeon).", "pydefect, image-charge correction: 2 s on 4 vCPUs (AMD EPYC).", "HSE06 ΔSCF core-level binding energy from a ground state and a core-hole run, 7 runs (36 atoms, 9 k-points, spin-polarised): 11 to 22 min each on 16 vCPUs (Intel Xeon), summing to 1.8 h.", "r²SCAN single point (18 atoms, 18 k-points, spin-polarised): 27 s on 4 vCPUs (Intel Xeon).", "r²SCAN ΔSCF core-level binding energy from a ground state and a core-hole run, 7 runs (36 atoms, 9 k-points, spin-polarised): 47 to 96 s each on 16 vCPUs, summing to 8.7 min.", "Together these used 31 vCPU-hours."]}}